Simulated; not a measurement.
{"formula": "ZrSe3", "space_group": "P2_1/m", "property": "lattice thermal conductivity", "of": {"temperature_K": 600}, "method": {"name": "the phonons' Boltzmann equation with three-phonon, four-phonon and isotope scattering, and wave-like tunnelling between branches, on forces from r²SCAN+rVV10", "program": "The DFT code, phono3py 4.13 and FourPhonon 1.3, with our own scripts for the force constants", "known_error": "In our test of r²SCAN+rVV10 near 300 K on 14 crystals of layers or chains, and none of molecules, it was typically a factor of 1.4 from the measured value, and mostly too high."}, "notes": ["The conductivity is a mean over directions, for the perfect lattice as it is at 0 K, whether or not that survives to this temperature.", "The force constants were fitted to the forces in 178 randomly displaced supercells, with Born charges found by perturbation theory with r²SCAN.", "Across weak bonds the value is the least sure: in three layered crystals, other random supercells moved it by 11 to 24%, and the ratio of the best direction to the worst by up to 37%.", "The strongest bonds set the cubic forces' share, which says little of a loosely held atom.", "The carriers' medians are weighted by the heat that each mode carries, and that of the free path needn't be the product of the other two. These medians follow whichever modes still carry the heat, so more scattering can raise them.", "The carriers' speed along a direction is only its part that way, and the figures that name no direction are of the mean.", "Branches are counted from the lowest at each wavevector.", "The phonons' mesh has 1,309 wavevectors, and a listed mode's share of the heat is that of all its equivalent wavevectors together. The modes nearest Γ also stand for the longer waves that the mesh misses, so their shares, and those of the lowest frequencies, depend on the mesh. The four-phonon rates are sampled at random, so the lifetime and share of a mode that is scattered mostly that way can be far off.", "Tunnelling between branches is in the conductivity, and is left out of the shares of the heat and of the medians. Tunnelling isn't calculated again for any figure in grains, with one isotope or without four-phonon scattering.", "The grains' walls are taken to scatter every phonon.", "Wavevectors q are in the reciprocal axes of the conventional cell."], "caution": "Some of these results are doubtful; see the notes after them.", "values": {"conductivity_W_per_m_K": 2.1, "conductivity_by_axis_W_per_m_K": {"a": 2.1, "b": 3.6, "c": 0.52}, "principal_conductivities_W_per_m_K": [0.5, 2.1, 3.6], "isotopically_pure_conductivity_W_per_m_K": 2.1, "conductivity_in_100_nm_grains_W_per_m_K": 1.6, "lattice_thermal_diffusivity_mm2_per_s": 1.2, "isochoric_heat_capacity_MJ_per_m3_K": 1.7, "heat_carriers": {"median_free_path_nm": 16, "median_speed_km_per_s": 2.1, "median_lifetime_ps": 7.1, "percent_of_heat_capacity_that_carries_half_the_heat": 1.5}, "heat_carriers_along_the_best_direction": {"median_speed_km_per_s": 2.0, "median_lifetime_ps": 6.1, "percent_of_heat_capacity_that_carries_half_the_heat": 1.3}, "heat_carriers_along_the_worst_direction": {"median_speed_km_per_s": 1.5, "median_lifetime_ps": 29, "percent_of_heat_capacity_that_carries_half_the_heat": 0.07}, "frequency_below_which_heat_is_carried_cm-1": {"50%": 41, "90%": 97}, "percent_of_heat_by_frequency_cm-1": {"0 to 20": 13, "20 to 40": 35, "40 to 60": 19, "60 to 80": 14, "80 to 100": 9, "100 to 120": 4, "120 to 140": 1, "over 140": 4}, "percent_of_heat_by_branch": {"1": 24, "2": 26, "3": 28, "4": 4, "5": 2, "6": 2, "7 to 24": 13}, "modes_that_carry_the_most_heat": [{"branch": 3, "at": "q = (0, 1/17, 0)", "equivalent_wavevectors": 2, "frequency_cm-1": 25, "speed_km_per_s": 4.8, "lifetime_ps": 42, "percent_of_heat": 3.0}, {"branch": 3, "at": "q = (0, 1/17, 1/7)", "equivalent_wavevectors": 4, "frequency_cm-1": 27, "speed_km_per_s": 4.4, "lifetime_ps": 27, "percent_of_heat": 2.7}, {"branch": 3, "at": "q = (1/11, 1/17, 0)", "equivalent_wavevectors": 4, "frequency_cm-1": 30, "speed_km_per_s": 4.0, "lifetime_ps": 25, "percent_of_heat": 2.2}, {"branch": 2, "at": "q = (0, 1/17, 0)", "equivalent_wavevectors": 2, "frequency_cm-1": 11, "speed_km_per_s": 2.1, "lifetime_ps": 140, "percent_of_heat": 1.9}, {"branch": 3, "at": "q = (1/11, 1/17, −1/7)", "equivalent_wavevectors": 4, "frequency_cm-1": 32, "speed_km_per_s": 3.9, "lifetime_ps": 24, "percent_of_heat": 1.9}, {"branch": 2, "at": "q = (1/11, 0, 0)", "equivalent_wavevectors": 2, "frequency_cm-1": 12, "speed_km_per_s": 2.0, "lifetime_ps": 120, "percent_of_heat": 1.7}, {"branch": 1, "at": "q = (0, 1/17, 1/7)", "equivalent_wavevectors": 4, "frequency_cm-1": 12, "speed_km_per_s": 1.9, "lifetime_ps": 72, "percent_of_heat": 1.4}, {"branch": 3, "at": "q = (1/11, 1/17, 1/7)", "equivalent_wavevectors": 4, "frequency_cm-1": 32, "speed_km_per_s": 3.8, "lifetime_ps": 19, "percent_of_heat": 1.2}], "heat_capacity_weighted_anharmonic_linewidth_percent_of_frequency": 5.1, "cubic_forces_at_classical_thermal_displacements_percent_of_harmonic": 25, "four_phonon_percent_of_heat_carrying_phonons_scattering": 18, "tunnelling_percent_of_conductivity": 6}, "structure": {"cell": {"a": 5.438, "b": 3.762, "c": 9.494, "beta": 97.56}, "sites": [["Zr", "2e", 0.2144, 0.25, 0.3435], ["Se", "2e", 0.0445, 0.25, 0.8267], ["Se", "2e", 0.6141, 0.25, 0.8326], ["Se", "2e", 0.737, 0.25, 0.4456]], "relaxed_in": "r²SCAN+rVV10", "starting_structure": "a measured one from the Crystallography Open Database"}, "ground_state": {"method": "r²SCAN+rVV10", "program": "dft", "energy_above_hull_meV_per_atom": 0, "magnetic_order": "none"}, "notes_on_the_results": {"notes": ["The direction of the lowest principal value lies 1° from the normal to a and b.", "The conductivity would be 35% higher without four-phonon scattering, and 2% lower in the relaxation-time approximation.", "Our own correction for the longest sound waves, which phono3py's mesh samples poorly, gives 9% of the conductivity.", "At 600 K its phonons are strongly damped. Heat then also shifts their frequencies, which is left out, and can change the value by a third or more.", "A separate calculation of its harmonic spectrum, by frozen waves, found no imaginary mode at its own wavevectors.", "The remaining notes are on the crystal's structure and ground state.", "At its size, the gap in r²SCAN+rVV10 is typically 20 to 40% too narrow, by our tests, and can be under half the real one."]}, "run_times": {"this_property": ["Drawing of randomly displaced supercells: 2 s on 4 vCPUs (AMD EPYC).", "r²SCAN+rVV10 single point, 138 runs: from 14 s (32 atoms, 2×2×2 k-mesh) to 99 s (40 atoms, 6 k-points) on 16 vCPUs, summing to 83 min.", "r²SCAN+rVV10 single point, 44 runs (24 atoms): from 30 s to 92 s (both of those: 12 k-points) on 4 vCPUs, summing to 39 min.", "r²SCAN DFPT permittivity and Born charges with their ground state (8 atoms, 120 k-points, 720-point k-mesh for the field's response in a reduced basis): 4.4 min on 16 vCPUs (Intel Xeon).", "phono3py and FourPhonon, phonon Boltzmann transport with three-phonon scattering and randomly sampled four-phonon processes, after a fit of force constants to given forces (8 atoms, 1,309 three-phonon q-points): 4.7 min on 16 vCPUs (AMD EPYC).", "Together these used 27 vCPU-hours."]}}